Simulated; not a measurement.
{"subject": "Segregation of Al in place of Ru to the coincidence interface of RuAl(110) with Ti-terminated TiN(111)", "series": ["Guests in place of Ru at the coincidence interface of RuAl(110) with Ti-terminated TiN(111), in which the guest changes", "Al in place of Ru at the interfaces of RuAl (CsCl type), in which the other material or the faces that meet changes"], "method": "Plane-wave PAW r²SCAN, at a cutoff of 510 eV, with no spin–orbit coupling, zero-point energy or entropy. The periodic cell has 303 sites and one guest for every 1.64 nm² of the interface, 8.9 Å from its images. Its size is fixed, and its second interface, whose atoms are held, is 12.9 Å away across the RuAl. The learned potential PET-MAD proposed forms at the interface from 101 starts. r²SCAN relaxed 11 of those forms, mostly the likeliest to be lowest. The perfect crystal, in a cell of 128 sites, was searched likewise. A guest beside a vacancy wasn't tried, and a large one may lie lower there. Nor was it tried on the sites of the TiN or inside that, where it may lie lower. Relaxations ran to 0.015 eV/Å, looser than the program's default, on 3 k-points with a Gaussian smearing of 0.25 eV. Each energy is a single point on 17 k-points, at a smearing of 0.15 eV, with a search for lower electronic states, extrapolated to no smearing. In those the program solves a few k-points and interpolates to the rest, which isn't its default, and the search's trials take a coarser mesh. The other cells' meshes are about as dense. The other methods are such single points on r²SCAN's lowest structures, scaled to their own volume of RuAl: PBEsol (480 eV, lengths × 0.9975) and RPBE (480 eV, lengths × 1.0131). Neighbours are an element's atoms up to 1.25 times as far as its nearest. A segregation energy is a form's energy less that of the guest's lowest form in the perfect crystal, so a negative one means that the interface binds it. The perfect crystal's lowest form was also relaxed in r²SCAN in a cell of 432 sites. That changes its lowest energy by -0.13 eV in r²SCAN, and the segregation energies count from there. PBEsol and RPBE take r²SCAN's change. Whether the guest would dissolve or precipitate isn't tested.", "known_errors": "In our tests on 6 cases at interfaces, twice the area moved the lowest segregation energy by 0.04 eV on average (8% of the mean size, and at most 0.11 eV), and the change in the work of separation by 0.07 eV on average (8% of the mean size, and at most 0.18 eV). Harder searches on other potentials found a form over 0.05 eV lower, in the bulk or at the interface, in none of 20 random cases, and on the faces in 4 of 20. None of those tests had a compound wire or SiO2. ", "lab_check": "Too few measurements could be compared to pass or fail our segregation energies at interfaces. Against the only one, a loosely measured enthalpy at Al's interface with Al₂O₃, r²SCAN bound the guest too weakly, by 57% of the measured size.", "clean_interface": {"method": "r²SCAN", "surface_cells_of_wire_and_partner": [13, 21], "angle_between_their_shortest_lattice_vectors_deg": 11.3, "wire_strain_percent": 0, "partner_principal_strains_percent": [1.7, -1.2], "wire_thickness_A": 12.9, "partner_thickness_A": 9.5, "wire_atoms_in_a_full_layer": 26, "wire_atoms_added_at_the_interface": 0, "wires_outer_layers": [{"atoms": 26, "spacing_from_the_partners_first_layer_A": 2.29}], "pairs_across_the_interface": {"Al-N": {"shortest_A": 3.57}, "Al-Ti": {"shortest_A": 2.63, "within_3.37_A": {"pairs_per_nm2": 20.8, "mean_A": 2.97}}, "Ru-N": {"shortest_A": 3.34}, "Ru-Ti": {"shortest_A": 2.37, "within_3.67_A": {"pairs_per_nm2": 28.1, "mean_A": 2.94}}}, "work_of_separation_J_m2": 4.7, "work_of_parting_one_layer_within_the_wire_J_m2": 4.18, "found_by": "learned potentials' searches over translations and the number of the wire's formula units, with the lowest forms relaxed in r²SCAN. The orientation and termination were chosen, and the interface was kept sharp."}, "in_the_perfect_crystal": [{"form": "in place of Ru", "r²SCAN": {"site_without_the_guest": {"neighbours": "8 Al at a mean 2.58 Å and 6 Ru at a mean 2.98 Å", "Voronoi_volume_A3": 13.3}, "guest_to_neighbours_A": {"Al": [2.72, 2.72, 2.72, 2.72, 2.72, 2.72, 2.72, 2.72], "Ru": [2.88, 2.88, 2.88, 2.88, 2.88, 2.88]}, "guest_Voronoi_volume_A3": 14.4, "largest_move_of_the_host_A": 0.14, "guest_Bader_charge_e": 0.66, "guest_Hirshfeld_moment_muB": 0.0}, "PBEsol": {"guest_Hirshfeld_moment_muB": 0.0}, "RPBE": {"guest_Hirshfeld_moment_muB": 0.0}}], "at_the_interface": [{"form": "in place of Ru, 1.0 Å from the plane", "such_places_per_nm2": 0.61, "r²SCAN": {"site_without_the_guest": {"neighbours": "3 Ti at a mean 2.71 Å, 6 Al at a mean 2.66 Å and 4 Ru at a mean 3.04 Å", "Voronoi_volume_A3": 14.4}, "guest_to_neighbours_A": {"Ru": [2.66, 2.74, 2.86, 3.13], "Al": [2.67, 2.71, 2.72, 2.76, 2.76, 2.86], "Ti": [2.81, 2.93, 2.96]}, "guest_Voronoi_volume_A3": 15.2, "largest_move_of_the_host_A": 0.2, "guest_Bader_charge_e": 0.58, "guest_Hirshfeld_moment_muB": 0.0, "segregation_energy_eV": 0.03}, "PBEsol": {"guest_Hirshfeld_moment_muB": 0.0}, "RPBE": {"guest_Hirshfeld_moment_muB": 0.0}}, {"form": "in place of Ru, 1.0 Å from the plane", "such_places_per_nm2": 0.61, "r²SCAN": {"site_without_the_guest": {"neighbours": "6 Al at a mean 2.65 Å, 3 Ti at a mean 2.75 Å, 4 Ru at a mean 3.02 Å and 1 N at a mean 3.34 Å", "Voronoi_volume_A3": 14.3}, "guest_to_neighbours_A": {"Ru": [2.63, 2.76, 2.85, 3.09], "Al": [2.65, 2.7, 2.72, 2.72, 2.74, 2.84], "Ti": [2.83, 2.93, 3.01], "N": [3.51]}, "guest_Voronoi_volume_A3": 15.0, "largest_move_of_the_host_A": 0.2, "guest_Bader_charge_e": 0.66, "guest_Hirshfeld_moment_muB": 0.0, "segregation_energy_eV": 0.08}}, {"form": "in place of Ru, 1.1 Å from the plane", "such_places_per_nm2": 0.61, "r²SCAN": {"site_without_the_guest": {"neighbours": "2 Ti at a mean 2.69 Å, 6 Al at a mean 2.63 Å and 4 Ru at a mean 3.00 Å", "Voronoi_volume_A3": 14.3}, "guest_to_neighbours_A": {"Al": [2.61, 2.61, 2.64, 2.73, 2.73, 2.88], "Ru": [2.64, 2.7, 2.75, 3.11], "Ti": [2.68, 3.14]}, "guest_Voronoi_volume_A3": 14.8, "largest_move_of_the_host_A": 0.25, "guest_Bader_charge_e": 0.87, "guest_Hirshfeld_moment_muB": 0.0, "segregation_energy_eV": 0.21}}, {"form": "in place of Ru, 3.2 Å from the plane", "such_places_per_nm2": 0.61, "r²SCAN": {"site_without_the_guest": {"neighbours": "8 Al at a mean 2.58 Å and 6 Ru at a mean 3.01 Å", "Voronoi_volume_A3": 13.3}, "guest_to_neighbours_A": {"Al": [2.67, 2.7, 2.7, 2.7, 2.71, 2.72, 2.77, 2.8], "Ru": [2.74, 2.76, 2.9, 2.96, 3.01, 3.07]}, "guest_Voronoi_volume_A3": 14.4, "largest_move_of_the_host_A": 0.17, "guest_Bader_charge_e": 0.86, "guest_Hirshfeld_moment_muB": 0.0, "segregation_energy_eV": 0.22}}, {"form": "in place of Ru, 3.2 Å from the plane", "such_places_per_nm2": 0.61, "r²SCAN": {"site_without_the_guest": {"neighbours": "8 Al at a mean 2.58 Å and 6 Ru at a mean 3.02 Å", "Voronoi_volume_A3": 13.3}, "guest_to_neighbours_A": {"Al": [2.67, 2.68, 2.69, 2.69, 2.72, 2.73, 2.74, 2.82], "Ru": [2.72, 2.8, 2.81, 2.94, 2.96, 3.19]}, "guest_Voronoi_volume_A3": 14.4, "largest_move_of_the_host_A": 0.17, "guest_Bader_charge_e": 0.93, "guest_Hirshfeld_moment_muB": 0.0, "segregation_energy_eV": 0.22}}, {"form": "in place of Ru, 3.2 Å from the plane", "such_places_per_nm2": 0.61, "r²SCAN": {"site_without_the_guest": {"neighbours": "8 Al at a mean 2.58 Å and 6 Ru at a mean 3.02 Å", "Voronoi_volume_A3": 13.3}, "guest_to_neighbours_A": {"Al": [2.68, 2.7, 2.7, 2.71, 2.71, 2.71, 2.77, 2.8], "Ru": [2.73, 2.79, 2.87, 2.95, 3.05, 3.1]}, "guest_Voronoi_volume_A3": 14.5, "largest_move_of_the_host_A": 0.17, "guest_Bader_charge_e": 0.85, "guest_Hirshfeld_moment_muB": 0.0, "segregation_energy_eV": 0.25}}, {"form": "in place of Ru, 3.4 Å from the plane (the tightest site)", "such_places_per_nm2": 0.61, "r²SCAN": {"site_without_the_guest": {"neighbours": "8 Al at a mean 2.55 Å and 6 Ru at a mean 3.01 Å", "Voronoi_volume_A3": 12.9}, "guest_to_neighbours_A": {"Al": [2.59, 2.62, 2.64, 2.69, 2.71, 2.71, 2.71, 2.73], "Ru": [2.66, 2.71, 2.86, 2.9, 3.1, 3.27]}, "guest_Voronoi_volume_A3": 13.9, "largest_move_of_the_host_A": 0.17, "guest_Bader_charge_e": 1.09, "guest_Hirshfeld_moment_muB": 0.0, "segregation_energy_eV": 0.4}}, {"form": "in place of Ru, 0.9 Å from the plane (the roomiest site)", "such_places_per_nm2": 0.61, "r²SCAN": {"site_without_the_guest": {"neighbours": "2 Ti at a mean 2.58 Å, 6 Al at a mean 2.65 Å and 4 Ru at a mean 3.11 Å", "Voronoi_volume_A3": 14.6}, "guest_to_neighbours_A": {"Al": [2.66, 2.66, 2.67, 2.7, 2.79, 2.82], "Ru": [2.73, 2.85, 3.08, 3.09], "Ti": [2.76, 2.89, 3.4], "N": [3.65, 4.1, 4.19]}, "guest_Voronoi_volume_A3": 15.5, "largest_move_of_the_host_A": 0.18, "guest_Bader_charge_e": 0.32, "guest_Hirshfeld_moment_muB": 0.0, "segregation_energy_eV": 0.57}}], "lowest_form": {"segregation_energy_eV": {"r²SCAN": 0.03, "PBEsol": -0.16, "RPBE": -0.08}, "agreement": "In PBEsol and RPBE the interface binds the guest. In r²SCAN the value is within 0.05 eV of zero. They span 0.19 eV, or 119% of the largest."}, "cohesion": {"method": "The cell is parted between its two materials by 13 Å of vacuum, with a dipole correction, and relaxed. The change in the work of separation is the guest's energy on the faces less that in its lowest form at the interface (Rice and Wang's measure), so a positive one strengthens it and a negative one embrittles it. This is ideal brittle parting, with no plasticity, and it matters only as far as the guest gathers there. r²SCAN relaxed 3 of the potential's forms on the faces. The two materials stay joined at the cell's second interface.", "lab_check": "This sort missed its lab check, of the sign of a guest's effect on adhesion. With the guest in the lowest form that counted on either face, r²SCAN (in some cases r²SCAN+rVV10) had the right sign in 12 of 13 cases where it lowers a measured adhesion, and in 6 of 11 where it raises one (3 of 11 before we found values on oxides' faces unsound, and stopped counting them). With the guest kept on the wire's face those were 9 of 13 and 9 of 11. Most of the measurements are loose, and a bare face can be far more reactive than a real one.", "doubts": ["Some of these results are doubtful; see the notes after them."], "with_the_guest_on_the_face_of_the_wire": {"form": "in place of Ru, in the outermost plane of the face of RuAl", "r²SCAN": {"site_without_the_guest": {"neighbours": "6 Al at a mean 2.58 Å and 4 Ru at a mean 2.99 Å"}, "guest_to_neighbours_A": {"Al": [2.7, 2.71, 2.72, 2.73, 2.74, 2.76], "Ru": [2.78, 2.8, 2.98, 3.01]}, "largest_move_of_the_host_A": 0.2, "guest_Bader_charge_e": 0.6, "guest_Hirshfeld_moment_muB": 0.0, "change_in_work_function_eV": -0.02, "segregation_energy_eV": -0.99}, "PBEsol": {"guest_Hirshfeld_moment_muB": 0.0}, "RPBE": {"guest_Hirshfeld_moment_muB": 0.0}, "change_in_work_of_separation_eV_per_guest": {"r²SCAN": -1.02, "PBEsol": -0.98, "RPBE": -0.87}, "at_this_coverage": {"r²SCAN": {"J_m2": -0.1, "percent_of_the_clean_work": -2.1}}, "agreement": "The methods agree on the sign. In r²SCAN, PBEsol and RPBE it lowers the work of separation of the interface. They span 0.15 eV, or 15% of the largest."}, "with_the_guest_on_the_face_of_the_other_material": {"form": "2.0 Å beyond the outermost plane of the face of TiN, with one Ru site left empty on the other face", "r²SCAN": {"site_without_the_guest": {"neighbours": "6 Al at a mean 2.58 Å and 4 Ru at a mean 2.99 Å"}, "guest_to_neighbours_A": {"Ti": [2.68, 2.68, 2.71], "N": [3.59, 3.65, 3.65]}, "largest_move_of_the_host_A": 0.09, "guest_Bader_charge_e": -0.63, "guest_Hirshfeld_moment_muB": 0.13, "change_in_work_function_eV": -0.06, "segregation_energy_eV": 0.76}, "PBEsol": {"guest_Hirshfeld_moment_muB": 0.03}, "RPBE": {"guest_Hirshfeld_moment_muB": 0.06}, "change_in_work_of_separation_eV_per_guest": {"r²SCAN": 0.73, "PBEsol": 0.65, "RPBE": 0.64}, "at_this_coverage": {"r²SCAN": {"J_m2": 0.07, "percent_of_the_clean_work": 1.5}}, "agreement": "The methods agree on the sign. In r²SCAN, PBEsol and RPBE it raises the work of this parting, which isn't the easiest. They span 0.09 eV, or 12% of the largest."}, "notes_on_the_results": {"doubts": ["In r²SCAN, PBEsol and RPBE, on the faces, the cell without the guest is magnetic, and the guest can change its moments.", "The clean RuAl parts more easily within itself, so this isn't where the joint would break, and its own atoms may also gain by staying on the other face."]}}, "structure": {"about": "The lowest form at the interface, relaxed in r²SCAN, in Å, from the guest outwards. The interface is normal to z.", "cell": [[-2.983, 8.436, 0.0], [-17.896, -4.218, 0.0], [0.049, 0.296, 22.402]], "atoms": "Al 0.00 0.00 0.00; Ru -2.66 -0.10 0.07; Al 1.63 2.11 -0.02; Al 1.58 -0.22 -2.20; Al -1.64 2.16 -0.18; Ru 0.03 1.83 -2.03; Al -1.50 -0.23 -2.30; Al 1.44 -2.36 -0.08; Ti -0.40 -1.58 2.29; Ru 2.85 -0.16 0.18; Al -1.62 -2.36 -0.13; Ti 1.62 0.61 2.36; Ti -1.37 1.21 2.34; Ru 0.02 -2.30 -2.12; N 1.26 -1.04 3.46; N -1.73 -0.43 3.43; N 0.27 1.79 3.47; Ru -0.10 4.04 0.14; Ru 3.03 1.89 -2.06; Ti 2.64 -2.16 2.37; Ru -2.94 1.90 -2.26; Ti -3.44 -0.93 2.24; Ti 0.67 3.47 2.34; Ru 0.05 -0.25 -4.25; Ru 2.99 -2.32 -2.09; Ru -2.93 -2.36 -2.20; Ru -0.21 -4.36 0.05; Ti -0.06 0.10 4.66; Al 1.51 4.00 -2.05; N -0.69 -3.24 3.44; Al -1.48 4.03 -2.15; Al -4.42 1.87 -0.35; Al 1.53 1.87 -4.20; Al -1.41 1.86 -4.30; Al -4.36 -0.26 -2.23; N 3.23 1.19 3.52; Al 4.57 1.85 -0.03; Al 4.39 -2.28 -0.05; Al 4.50 -0.23 -2.04; Ti 0.69 -4.35 2.26; N -2.70 2.39 3.40; Ti -2.35 -3.77 2.26; Al -4.35 -2.42 -0.17; Ti 4.55 0.04 2.28; Al 1.54 -2.35 -4.25; Al -1.44 -2.36 -4.32; Ti 3.56 2.86 2.34; Ru 3.06 4.12 0.23; Al -1.49 -4.45 -2.22; Ru 3.05 -0.24 -4.20; Ru -2.95 -0.25 -4.34; Ti -4.39 1.89 2.27; Ti 0.92 -2.68 4.67; Ti -2.08 -2.08 4.62; Ru -3.05 -4.59 0.09; Ti 2.91 -0.49 4.68; Ti 1.89 2.34 4.70; Ti -3.06 0.72 4.62; Ti -1.06 2.93 4.65; Ru -5.63 -0.30 0.03; N 2.30 -3.83 3.50; N -3.72 -2.63 3.41; N 4.25 -1.61 3.49; Ru 0.06 3.98 -4.20; N 2.28 4.02 3.53; N -4.76 0.20 3.40; Ru 6.00 -0.27 0.17; N -0.42 -1.55 5.88; N 1.57 0.66 5.93; Ru 0.05 -4.45 -4.27; N -1.41 1.26 5.88; Al 4.55 3.96 -2.03; Al 4.54 1.87 -4.18; Al 1.54 -0.27 -6.29; Al -4.42 1.87 -4.37; Ru 3.04 3.97 -4.15; Al -1.43 -0.27 -6.39; Ru -5.91 1.82 -2.27; Al 4.53 -2.36 -4.20; Al -4.42 -2.37 -4.33; Ru 0.07 1.85 -6.37; Ru 6.05 1.83 -2.06; Ti -5.40 -3.15 2.28; Ti 5.61 -2.76 2.34; Al -4.43 -4.51 -2.17; Ru -5.88 -2.40 -2.18; Ru 6.00 -2.35 -2.08; N 2.57 -2.14 5.93; Ru 0.06 -2.38 -6.40; N -3.40 -0.95 5.86; Ru -2.94 -4.47 -4.30; Ti -6.49 -0.33 2.24; N 0.58 3.48 5.93; Ti 3.92 -3.28 4.72; Ti 4.86 1.74 4.72; Ti -5.08 -1.48 4.59; Ti -4.03 3.52 4.61; N 6.18 0.61 3.52; N 5.20 3.42 3.50; Ti 6.44 2.27 2.33; Ru 3.03 1.85 -6.30; Ru 6.13 3.88 0.21; Ru -2.91 1.85 -6.43; Ru -5.90 -0.27 -4.30; N -5.71 3.02 3.42; Ru 6.03 -0.25 -4.15; Ti -1.73 -0.40 7.12; Ti 1.22 -1.00 7.17; N -2.40 -3.77 5.86; Ti 0.23 1.82 7.17; Ru 3.05 -2.38 -6.32; Ru -2.93 -2.37 -6.44; Ru -5.90 -4.60 0.15; Ti -4.04 -4.29 4.63; N 4.56 0.07 5.95; N 3.56 2.88 5.96; Al -7.32 1.69 -0.23; N -2.40 4.07 5.88; N -4.39 1.86 5.86; Ti 5.87 -1.07 4.67; Al 1.56 3.96 -6.29; Al -1.41 3.95 -6.35; Ti 3.90 4.55 4.71; Al -7.24 -2.47 -0.11; Al -7.34 -0.32 -2.16; Al 4.55 -0.25 -6.24; Ti -6.06 1.33 4.62; Al -4.43 -0.25 -6.43; Al 7.54 -0.28 -2.05; N -6.75 -2.01 3.41; Ti -0.78 -3.23 7.10; Al 7.66 1.74 -0.06; Ti 7.51 -0.48 2.27; Ti 5.55 5.09 2.31; Al 7.53 -2.34 -0.09; Al -1.43 -4.48 -6.40; Ti 3.23 1.20 7.19; Ti -2.75 2.41 7.13; Ti -7.41 2.55 2.32; N -5.73 -4.80 3.47; N 7.21 -2.18 3.47; Ru 6.03 3.96 -4.17; N -0.10 0.13 8.36; Ti 2.22 -3.82 7.14; Ti -3.74 -2.62 7.10; Ru 0.08 -0.31 -8.46; Ti 4.20 -1.59 7.21; Ti -4.71 0.19 7.09; N -7.76 0.84 3.43; Ti 2.24 4.01 7.19; Ru -5.91 -4.49 -4.25; N -5.38 -3.16 5.88; N 5.55 -2.74 5.95; N -6.38 -0.35 5.87; Ru -8.67 -0.39 0.12; Al 4.53 3.97 -6.27; Al 7.56 3.90 -2.07; N 0.84 -2.68 8.31; Al 1.55 1.82 -8.45; Al -7.41 1.84 -4.34; N -2.12 -2.09 8.28; Al 7.53 1.85 -4.21; Al -1.40 1.81 -8.54; Al -7.38 -2.37 -4.28; Ru 3.05 -0.29 -8.32; N -3.06 0.74 8.30; Al -7.36 -4.53 -2.08; N 2.86 -0.47 8.42; Ru 6.02 1.88 -6.30; N 1.89 2.36 8.39; N -1.11 2.96 8.35; Al 7.52 -2.37 -4.20; Al 1.61 -2.42 -8.46; Ru -5.92 1.86 -6.45; Al -4.43 -4.47 -6.40; Al -1.40 -2.41 -8.55; Ru -2.92 -0.28 -8.53; Ru 6.04 -2.36 -6.30; Ru -5.92 -2.35 -6.42; Ru 9.06 -0.37 0.16; N 6.54 2.28 5.94; Ti -8.46 -2.53 2.35; Ti 6.86 3.95 4.67; Ti -7.04 -3.67 4.65; Ti 7.86 1.15 4.69; N 8.14 2.82 3.46; Ru -8.86 1.79 -2.17; Ru 0.09 3.93 -8.46; Ti -8.06 -0.87 4.63; Ti -7.41 -5.26 2.30; Ru -8.84 -2.42 -2.12; Ti 6.23 0.59 7.20; Ti 5.24 3.41 7.22; N 5.55 5.08 5.93; Ru 9.04 -2.40 -2.11; N 7.53 -0.53 5.93; Ti -5.72 3.00 7.14; Ru 0.11 -4.51 -8.50; Ti -0.51 -1.56 9.49; Al 7.59 5.93 -0.10; Ti 1.53 0.73 9.51; Al 4.49 1.87 -8.37; Ti -1.42 1.34 9.51; Ti -9.43 0.26 2.29; N -7.37 2.46 5.87; N 3.83 -3.27 8.36; N 7.17 5.66 3.45; Al -7.41 -0.24 -6.38; Ru 3.05 3.96 -8.41; Al 7.53 -0.24 -6.25; Al -4.40 1.84 -8.56; N 9.17 0.03 3.50; N -5.03 -1.50 8.31; Ru -8.88 -0.27 -4.23; Al 4.59 -2.38 -8.39; N 4.92 1.72 8.41; N -4.09 3.53 8.32; Al -4.43 -2.35 -8.57; Ru 9.03 -0.27 -4.19; Ti -6.70 -2.03 7.14; Ru -2.91 -4.48 -8.51; Ti -3.39 -0.92 9.47; Ti 2.45 -2.16 9.56; Ti 8.85 -1.65 4.66; Ti 0.54 3.48 9.54; N -4.07 -4.33 8.33; Ru 6.04 -0.22 -8.32; N 5.87 -1.09 8.39; N 3.88 4.56 8.40; N -6.03 1.31 8.29; Ti -5.71 -4.86 7.14; Ti -9.06 1.96 4.65; Ru -5.94 -0.23 -8.53; Ti 7.19 -2.22 7.18; Ti -2.47 -3.75 9.46; Al 1.65 -0.41 -10.36; Ti -7.70 0.78 7.11; N -8.37 -2.55 5.91; Ti 4.54 0.04 9.54; Al 7.50 3.98 -6.31; Ti -2.49 4.09 9.44; Ti 3.60 2.85 9.56; Al -1.40 -0.39 -10.53; Ti -4.38 1.87 9.53; Al -7.40 -4.45 -6.33; N -7.38 -5.36 5.90; Ru 0.10 1.72 -10.78; Ru 0.25 -2.46 -10.73; N -9.37 0.26 5.90; Ru 6.00 4.01 -8.42; Ru -8.91 1.87 -6.41; Ru -8.90 -2.34 -6.36; Ru 2.97 1.72 -10.67; Al 4.55 -0.27 -10.24; Ti 8.22 2.79 7.18; Ru 9.01 -2.34 -6.34; Ru -5.93 -4.42 -8.49; Al 1.66 3.90 -10.47; Al -1.27 3.88 -10.53; Ru -2.88 1.78 -10.78; Ti 5.48 -2.75 9.56; Al -10.37 1.84 -4.26; Ti -5.39 -3.16 9.50; Ti -6.28 -0.34 9.48; Ru 3.28 -2.42 -10.64; Al 7.46 1.92 -8.43; Ru -2.90 -2.45 -10.82; Al -4.47 -0.24 -10.56; Al -7.43 1.90 -8.55; N -7.01 -3.74 8.35; Al 7.53 -2.33 -8.43; Al -1.31 -4.53 -10.53; Al -7.45 -2.30 -8.52; N 6.91 3.94 8.40; N 7.92 1.09 8.38; N -7.98 -0.90 8.35; Ti 7.20 5.59 7.15; Ti 9.22 -0.03 7.16; Ti 6.66 2.26 9.57; Al 4.46 4.00 -10.43; Ti 5.56 5.08 9.53; Ti 7.57 -0.62 9.49; Al -4.40 -4.45 -10.51; Ru 5.82 1.91 -10.60; Ti -7.35 2.40 9.54; N 8.87 -1.71 8.34; Ru 8.98 -0.19 -8.42; Ru -8.94 -0.19 -8.47; N -9.01 1.90 8.30; Ru -5.92 1.89 -10.77; Ru 6.14 -2.26 -10.68; Ru -6.01 -2.27 -10.81; Al 7.45 -0.10 -10.36; Ti -8.30 -2.55 9.52; Al -7.54 -0.13 -10.54; Ti -7.35 -5.46 9.51; Ti -9.27 0.24 9.46; Al 7.37 4.07 -10.48; Al -7.48 -4.33 -10.49; Al -10.42 1.92 -8.51; Ru 8.81 2.00 -10.71; Ru -8.95 2.00 -10.76; Ru 8.99 -2.24 -10.74"}, "run_times": ["relaxations with the learned potential PET-MAD, which propose the guest's sites, 3 runs (128 to 303 atoms): 51 to 795 s each on 16 vCPUs (AMD EPYC, Intel Xeon).", "r²SCAN relaxation, 3 runs (128 atoms): 70 to 171 s each on 8 vCPUs (AMD EPYC, Intel Xeon).", "r²SCAN single point, with a search for lower electronic states, in the DFT code, 14 runs (128 to 303 atoms): 28 to 268 s each on one H200.", "PBEsol stresses of the perfect crystal, for its lattice, in the DFT code (2 atoms): 5 s on 16 vCPUs (AMD EPYC).", "PBEsol single point, with a search for lower electronic states, in the DFT code, 7 runs (128 to 303 atoms): 21 to 67 s each on one H200.", "RPBE stresses of the perfect crystal, for its lattice, in the DFT code (2 atoms): 5 s on 16 vCPUs (AMD EPYC).", "RPBE single point, with a search for lower electronic states, in the DFT code, 4 runs (128 to 303 atoms): 28 to 77 s each on one H200.", "RPBE single point, with a search for lower electronic states, in the DFT code, 3 runs (128 to 303 atoms): 24 to 60 s each on one H100.", "r²SCAN relaxation, 11 runs (303 atoms): 16 to 107 s each on one H200.", "r²SCAN relaxation, 7 runs (303 atoms): 468 to 662 s each on 16 vCPUs (AMD EPYC, Intel Xeon).", "r²SCAN single point, with a search for lower electronic states, in the DFT code, 4 runs (128 to 432 atoms): 33 to 256 s each on one H100.", "r²SCAN relaxation (432 atoms): 12 s on one H100."]}